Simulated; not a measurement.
{"formula": "CoPtCu", "space_group": "P4/nmm", "property": "band gap", "method": {"name": "HSE06, without phonons or spin–orbit coupling", "program": "dft", "known_error": "In our tests HSE06 closed several narrow gaps, of up to 0.3 eV, and an optical one of 0.75 eV. A zero can also be false where the real crystal has a lower symmetry."}, "notes": ["The remaining notes are on the crystal's structure and ground state.", "r²SCAN puts the magnetic metals Cr, Fe and Co too low in energy beside many of their compounds, so one that has been made can seem unstable, most of all where that element is among its competing phases.", "r²SCAN can give a metal moments that are too large, or that the real one lacks, and can choose the wrong order."], "structure": {"origin_choice": 2, "cell": {"a": 2.691, "c": 10.488}, "sites": [["Co", "2c", 0.25, 0.25, 0.0752], ["Pt", "2c", 0.25, 0.25, 0.7526], ["Cu", "2c", 0.25, 0.25, 0.423]], "relaxed_in": "r²SCAN", "starting_structure": "a calculated one from the Alexandria database"}, "values": {"band_gap_eV": 0.0}, "ground_state": {"method": "r²SCAN", "program": "dft", "energy_above_hull_meV_per_atom": 60, "band_gap_eV": 0.0, "band_gap_with_spin_orbit_eV": 0.0, "magnetic_order": "ferromagnetic"}, "notes_on_the_results": {"notes": ["Neither spin has a gap at the Fermi level in HSE06."]}, "run_times": {"this_property": ["HSE06 single point with band energies (6 atoms, 200 k-points, bands at 8 k-points, spin-polarised): 3.7 min on 16 vCPUs (AMD EPYC).", "HSE06 single point (6 atoms, 200 k-points, spin-polarised): 18 s on 16 vCPUs (AMD EPYC).", "Together these used 64 vCPU-minutes."]}}